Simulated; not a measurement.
{"formula": "Ba4SbSe2", "space_group": "I4_1/amd", "property": "band gap", "method": {"name": "HSE06, without phonons or spin–orbit coupling", "program": "dft", "known_error": "In our tests HSE06 left no gap in two magnets that are measured to have one of about 1 eV or more."}, "notes": ["The calculation keeps the crystal's symmetry, so it could miss a gap that needs orbitals or charges to order, or atoms to pair."], "caution": "The crystal's structure or ground state is in some doubt; see the notes after the results.", "values": {"band_gap_eV": 0.0}, "structure": {"origin_choice": 2, "cell": {"a": 10.559, "c": 10.281}, "sites": [["Ba", "16h", 0, 0.0679, 0.1954], ["Sb", "4a", 0, 0.75, 0.125], ["Se", "8d", 0, 0, 0.5]], "relaxed_in": "r²SCAN+rVV10", "starting_structure": "a calculated one from the Alexandria database"}, "ground_state": {"method": "r²SCAN+rVV10", "program": "dft", "energy_above_hull_meV_per_atom": 101, "band_gap_eV": 0.0, "band_gap_with_spin_orbit_eV": 0.0, "magnetic_order": "ferromagnetic"}, "notes_on_the_results": {"notes": ["It isn't counted as a half-metal in HSE06: the minority spin has a gap of 1.99 eV, but the Fermi level lies at or beyond its upper edge.", "The remaining notes are on the crystal's structure and ground state.", "DFT often gives a metal weak moments that the real one lacks, so this one's may not be real."]}, "run_times": {"this_property": ["HSE06 single point with band energies (14 atoms, 3×3×3 k-mesh, bands at 7 k-points, spin-polarised): 2.5 min on 16 vCPUs (Intel Xeon)."]}}